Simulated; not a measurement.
{"formula": "BeI2", "space_group": "I4_1/acd", "property": "relaxed structure and ground state", "method": {"name": "revPBE", "program": "dft", "in_general": "The crystal is relaxed with density functional theory in a plane-wave PAW code, using revPBE, a GGA functional, with spin. DFT starts from a learned potential's guess (PET-MAD or PET-OMat) where that lies near the starting structure, and from the starting structure too where the guess goes far. A few collinear magnetic orders are tried wherever a moment survives, and the relaxation keeps the starting symmetry unless such an order lowers it. All this is at 0 K, for perfectly ordered crystals, without zero-point energy, spin–orbit coupling, a Hubbard U or long-range dispersion forces.", "caveats": ["Spin–orbit coupling, which is left out, may narrow this gap. In our tests on 207 iodides, pooled over methods from PBE and r²SCAN to hybrids and G₀W₀, it took 0.2 eV off the gap in the median, and up to 0.5."]}, "structure": {"origin_choice": 2, "cell": {"a": 14.064, "c": 21.559}, "sites": [["Be", "32g", 0.0587, 0.126, 0.3117], ["I", "16d", 0, 0.25, 0.0078], ["I", "16e", 0.1381, 0, 0.25], ["I", "32g", 0.0661, 0.0579, 0.8751]], "relaxed_in": "revPBE", "starting_structure": "a measured one from the Crystallography Open Database", "before_relaxation": {"space_group": "I4_1/acd", "origin_choice": 2, "cell": {"a": 12.19, "c": 21.325}, "sites": [["Be", "32g", 0.094, 0.127, 0.3118], ["I", "16d", 0, 0.25, 0.0073], ["I", "16e", 0.2057, 0, 0.25], ["I", "32g", 0.0277, 0.0202, 0.8757]]}}, "values": {"volume_Å3_per_atom": 44.42, "density_g_per_cm3": 3.28, "formation_energy_eV_per_atom": -0.582, "band_gap_eV": 4.14, "least_direct_gap_eV": 4.14, "magnetic_order": "none"}, "measured": ["Measured at an unlisted temperature: a = 12.190 Å and c = 21.325 Å (Zhurnal Neorganicheskoi Khimii 45, 1619, 2000; COD 1526855). The relaxed volume is 34.6% larger. In the measured cell, the relaxed fractional coordinates put the farthest atom 0.82 Å from its measured place."], "notes_on_the_results": {"notes": ["Relaxed BeI₂: space group I4_1/acd, 48 atoms in the primitive cell, 44.42 Å³ per atom, 3.28 g/cm³", "Neighbours: Be has 4 I at 2.42 to 2.48 Å [BeI₄ tetrahedron, angles 101 to 113°]. I1 has 2 Be at 2.44 Å (104° apart). I2 has 2 Be at 2.48 Å (126° apart). I3 has 2 Be at 2.42 and 2.46 Å (105° apart). The shortest Be–Be distance is 3.86 Å.", "DFT ends in this structure from a learned potential's guess, which lay near the starting structure.", "Formation energy: −0.582 eV per atom, from hcp Be (space group P6_3/mmc) and solid I₂ (space group Cmce).", "Magnetism: no moments survive from a start with parallel spins.", "Band gap (revPBE): 4.14 eV, direct, at Γ. Spin–orbit coupling, which is left out, may narrow this gap. In our tests on 207 iodides, pooled over methods from PBE and r²SCAN to hybrids and G₀W₀, it took 0.2 eV off the gap in the median, and up to 0.5."]}, "run_times": {"this_calculation": ["The learned potential PET-MAD, first guess at the structure, which DFT may not use (48 atoms): 15 s on 4 vCPUs (AMD EPYC).", "revPBE single point (48 atoms, 2×2×2 k-mesh, spin-polarised): 2.2 min on 4 vCPUs (Intel Xeon).", "revPBE relaxation, 3 runs (48 atoms): from 13 s (2×2×2 k-mesh, 2 steps) to 27 s (2×2×2 k-mesh, 7 steps) on 16 vCPUs (AMD EPYC), summing to 58 s.", "revPBE single point with band energies, 2 runs (48 atoms, 2×2×2 k-mesh): 16 s (bands at 3 k-points) and 36 s (bands at 25 k-points) on 16 vCPUs (AMD EPYC).", "Together these used 39 vCPU-minutes."]}}